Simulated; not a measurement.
{"formula": "NdAlO3", "space_group": "R-3c", "property": "relaxed structure and ground state", "method": {"name": "RPBE", "program": "our DFT code", "in_general": "The crystal is relaxed with density functional theory in our DFT code, a plane-wave PAW code, using RPBE, a GGA functional, with spin. DFT starts from a learned potential's guess (PET-MAD or PET-OMat) where that lies near the starting structure, and from the starting structure too where the guess goes far. A few collinear magnetic orders are tried wherever a moment survives, and the relaxation keeps the starting symmetry unless such an order lowers it. All this is at 0 K, for perfectly ordered crystals, without zero-point energy, spin–orbit coupling, a Hubbard U or long-range dispersion forces.", "caveats": ["Holding 4f in the core can leave false steps in formation energy against La and Lu, which keep it in the valence. We haven't measured them in RPBE. A frozen 4f shell overstates the lanthanides' contraction. In our r²SCAN tests against measured cells, insulators' volumes were typically 2% too large with Pr or Nd and 1 to 2% too small with Dy to Tm, against 0.5% too large with Y, La or Lu.", "Our PAW files hold the 4f electrons of Nd in the core, as those of a trivalent ion, so its 4f moments and levels are left out unless a method treats that shell by name."]}, "notes": ["Nd is calculated as trivalent, with its 4f electrons held in the core, so their moment and levels are left out. Its PAW file is pslibrary's, regenerated by Quantum ESPRESSO 7.5's atomic code with an added f projector that was set by agreement with VASP.", "Holding 4f in the core can leave false steps in formation energy against La and Lu, which keep it in the valence. We haven't measured them in RPBE. A frozen 4f shell overstates the lanthanides' contraction. In our r²SCAN tests against measured cells, insulators' volumes were typically 2% too large with Pr or Nd and 1 to 2% too small with Dy to Tm, against 0.5% too large with Y, La or Lu."], "structure": {"cell": {"a": 5.429, "c": 13.126}, "sites": [["Nd", "6a", 0, 0, 0.25], ["Al", "6b", 0, 0, 0], ["O", "18e", 0.4443, 0, 0.25]], "relaxed_in": "RPBE", "starting_structure": "a calculated one from the Materials Project", "before_relaxation": {"space_group": "R-3c", "cell": {"a": 5.331, "c": 12.89}, "sites": [["Nd", "6a", 0, 0, 0.25], ["Al", "6b", 0, 0, 0], ["O", "18e", 0.4509, 0, 0.25]]}}, "values": {"volume_Å3_per_atom": 11.17, "density_g_per_cm3": 6.52, "formation_energy_eV_per_atom": -3.011, "band_gap_eV": 4.44, "least_direct_gap_eV": 4.46, "magnetic_order_without_4f_moments": "none"}, "notes_on_the_results": {"notes": ["Relaxed NdAlO₃: space group R-3c, 10 atoms in the primitive cell, 11.17 Å³ per atom, 6.52 g/cm³", "Neighbours: Nd has 12 O (3 at 2.41, 6 at 2.71 and 3 at 3.02 Å) [distorted NdO₁₂ cuboctahedron]. Al has 6 O at 1.94 Å [AlO₆ octahedron]. O has 2 Al at 1.94 Å (162° apart) and 4 Nd (1 at 2.41, 2 at 2.71 and 1 at 3.02 Å). The shortest Nd–Al distance is 3.28 Å, Nd–Nd 3.82 Å and Al–Al 3.82 Å.", "Formation energy: −3.011 eV per atom, from double hcp Nd (space group P6_3/mmc), fcc Al (space group Fm-3m) and O₂ molecules.", "Magnetism: no moments survive from a start with parallel spins. Nd's 4f moment is left out, since its 4f electrons are held in the core.", "Band gap (RPBE): 4.44 eV, indirect, from the zone-boundary point k = (0, 0.5, 1) to Γ. The least direct gap is 4.46 eV, at Γ. Here k is in the reciprocal axes of the conventional cell."]}, "run_times": {"this_calculation": ["Our DFT code, RPBE single point, 2 runs (10 atoms): 2 s (108 k-points, spin-polarised) and 2 s (7×7×7 k-mesh) on 4 vCPUs (AMD EPYC).", "Our DFT code, RPBE relaxation (10 atoms, 108 k-points, 7 steps): 6 s on 4 vCPUs (AMD EPYC).", "Our DFT code, RPBE single point with band energies, 2 runs (10 atoms, 108 k-points): 2 s (bands at 8 k-points) and 3 s (bands at 66 k-points) on 4 vCPUs (AMD EPYC).", "Together these used 60 vCPU-seconds."]}}